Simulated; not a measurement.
{"formula": "Na3H2Cl", "space_group": "P-3m1", "property": "orbital make-up of the electronic states", "method": {"name": "r²SCAN, with Löwdin's projections of the states", "program": "our DFT code", "known_error": "In our tests on 61 crystals, our DFT code and VASP agreed within 0.05 eV on a centre and 1 point on a share nine times in ten, but another choice of orbitals often changes a share by 10 to 60% of itself, and typically moves a centre by 0.1 eV, or by 0.3 for an early metal's d and 0.7 for a metal's p."}, "notes": ["Our DFT code projects the states on free atoms' orbitals, made orthogonal by Löwdin's method, and our own script averages over energy, so counts and shares are approximate.", "A shell's centre is the mean energy of the middle 80% of its filled states, over all its element's atoms, and its marks are the means around their 10% and 90% points. Its count includes its share of the bonds, so a formally empty shell has one too.", "Energies are from the valence-band top, and states are counted down to −12 eV, or −17 for Cl 3p. A shell may have gaps between its marks, so its centre is a mean and needn't be a level. Weight in a distant band can pull a mark far out, and the centre too.", "The shares of the highest filled and the lowest empty state are means over any states that are degenerate with them. Those within 0.3 eV can differ, since a flatter band nearby can outweigh that state.", "The remaining notes are on the crystal's structure and ground state.", "The gap in r²SCAN is typically 20 to 30% too narrow, by our tests."], "caution": "Some of these results are doubtful; see the notes after them.", "structure": {"cell": {"a": 3.637, "c": 8.894}, "sites": [["Na", "1a", 0, 0, 0], ["Na", "2d", "1/3", "2/3", 0.3056], ["H", "2d", "1/3", "2/3", 0.8477], ["Cl", "1b", 0, 0, 0.5]], "relaxed_in": "r²SCAN", "starting_structure": "a calculated one from the Open Quantum Materials Database"}, "values": {"filled_shells": {"H 1s": {"electrons_per_atom": 1.6, "centre_eV": -0.52, "lower_mark_eV": -1.7, "upper_mark_eV": -0.1}, "Cl 3p": {"electrons_per_atom": 5.8, "centre_eV": -2.22, "lower_mark_eV": -3.1, "upper_mark_eV": -1.3}}, "shares_within_0.3_eV_of_the_valence_band_top_percent": {"H 1s": 90, "Cl 3p": 3, "the rest": 7}, "shares_within_0.3_eV_of_the_conduction_band_bottom_percent": {"H 1s": 3, "Cl 3p": 1, "the rest": 97}, "shares_of_the_highest_filled_state_percent": {"H 1s": 95, "Cl 3p": 1, "the rest": 3}, "shares_of_the_lowest_empty_state_percent": {"H 1s": 2, "the rest": 98}}, "ground_state": {"method": "r²SCAN", "program": "our DFT code", "energy_above_hull_meV_per_atom": 38, "magnetic_order": "none"}, "notes_on_the_results": {"notes": ["The rest of the states lies in shells that aren't named, such as most elements' outer s, or in no orbital, as between the atoms. At the conduction-band bottom it is so large that the named shells are a poor description. Most metals' empty p shells aren't projected on, so their neighbours' counts and shares take in part of that weight."]}, "run_times": {"this_property": ["Our DFT code, r²SCAN single point with density of states (6 atoms, 192 k-points, 2,268-point k-mesh for the density of states): 20 s on 4 vCPUs (Intel Xeon)."]}}